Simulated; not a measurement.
{"formula": "Tl5AcSe4", "space_group": "C2/m", "property": "refractive index and optical absorption", "method": {"name": "r²SCAN+rVV10 by independent particles, moved to HSE06's gap, without excitons, local fields, phonons or spin–orbit coupling", "program": "dft", "known_error": "In our tests on 54 crystals with direct gaps over 1.2 eV, it missed the refractive index measured below the gap by 3% on average, while Abbe numbers were about a quarter too high, and absorption near the edge was often only half the measured."}, "notes": ["Coordinates of k are in the reciprocal axes of the conventional cell.", "The remaining notes are on the crystal's structure and ground state.", "Without spin–orbit coupling, a narrow gap in r²SCAN+rVV10 of a compound of Sb, Te, Hg or Tl can be too wide as well as too narrow.", "With spin–orbit coupling a gap in r²SCAN+rVV10 is usually too narrow, so it needn't be nearer the real one than the gap without."], "caution": "Some of these results are doubtful; see the notes after them.", "values": {"refractive_index_at_long_wavelengths": 3.15, "electronic_permittivity": 9.92, "refractive_index_at_589_nm": 3.84, "refractive_index_at_589_nm_by_polarisation": {"nearly perpendicular to the bc plane": 3.68, "along b": 3.9, "at 7° from c": 3.95}, "birefringence_at_long_wavelengths": 0.159, "birefringence_at_589_nm": 0.27, "abbe_number": null, "onset_of_direct_absorption_at_1_per_μm_eV": 1.67, "onset_above_band_gap_eV": 0.73, "onset_of_direct_absorption_at_10_per_μm_eV": 1.92, "direct_absorption_at_589_nm_per_μm": 13, "efficiency_of_an_ideal_solar_cell_0.5_μm_thick_by_direct_absorption_percent": 13.4}, "structure": {"cell": {"a": 19.107, "b": 4.499, "c": 8.506, "beta": 118.01}, "sites": [["Tl", "2a", 0, 0, 0], ["Tl", "4i", 0.2859, 0, 0.1793], ["Tl", "4i", 0.3523, 0, 0.7155], ["Ac", "2c", 0, 0, 0.5], ["Se", "4i", 0.1687, 0, 0.5434], ["Se", "4i", 0.4478, 0, 0.2149]], "relaxed_in": "r²SCAN+rVV10", "starting_structure": "a calculated one from the Alexandria database"}, "ground_state": {"method": "r²SCAN+rVV10", "program": "dft", "energy_above_hull_meV_per_atom": 31, "magnetic_order": "none"}, "notes_on_the_results": {"notes": ["Every transition is moved up by 0.21 eV, which makes the least direct gap 1.67 eV, as in HSE06. The band gap in HSE06 is 0.94 eV, and without phonons nothing is absorbed between the two.", "The transition across r²SCAN+rVV10's least direct gap, at a point near k = (0.63, 0.39, −0.12), is allowed: its Kane energy 2|p|²/m is 1.33 eV, as a mean over polarisations.", "The polarisations' onsets lie close together: their spread, from where one reaches 1 per μm to where all do, is 0.04 eV.", "Up to 9 eV, the mean ε₂, smoothed by 0.1 eV, has a peak of 16 at 3.5 eV.", "Light of 589 nm lies above the direct gap, so the index there is the real part of a complex one, which we haven't tested and which can change fast with the wavelength. The mean index rises by 0.0891 from 656 to 486 nm, for an Abbe number of 31.9, which doesn't count, since the crystal absorbs at or near those wavelengths.", "Sunlight (AM1.5G) offers 51.5 mA/cm² above the band gap of 0.94 eV, of which a film 500 nm thick on a mirror, with no reflection at its front, absorbs 23.1 by direct transitions. With only the radiative loss of a perfect absorber with that gap, a film's efficiency would be 13.4%. With so indirect a gap a real film also absorbs with a phonon's help, as silicon does, and could be far more efficient.", "Spin–orbit coupling, which is left out, narrows the least direct gap by 0.26 eV, and may move the onsets by as much.", "The onsets share the error of HSE06's gap. In our tests on 27 semiconductors to which it gave under 1 eV, HSE06 missed the measured gap by 0.2 eV on average."]}, "run_times": {"this_property": ["HSE06 single point with band energies (10 atoms, 48 k-points, bands at 8 k-points): 36 s on 32 vCPUs (Intel Xeon).", "r²SCAN+rVV10 single point with independent-particle optics, 2 runs (10 atoms, 108 k-points): 67 s (1 k-point for the optics, 29 empty bands) and 26 min (69 empty bands, k·p interpolation between the k-points) on 4 vCPUs (Intel Xeon).", "Together these used 2.1 vCPU-hours."]}}